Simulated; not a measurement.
{"formula": "Ti4GaAl5", "space_group": "P4/m", "property": "relaxed structure and formation energy", "method": {"name": "r²SCAN", "program": "dft", "known_error": "On alloys and other crystals with few anions or none in our tests, it missed measured formation enthalpies by 0.05 eV per atom and volumes by 1.5% on average. Its competing phases and elements may have used any of our builds. Put on one zero, their energies agreed within 0.13 meV per atom in nine of ten, but about one magnetic run in fifty ended in another state."}, "notes": ["A learned potential took the relaxation's first steps, and DFT finished it. No distortion of lower symmetry was looked for, except any that an order of spins or orbitals brings, so the crystal may be unstable against one.", "The hull is built from a list of measured and predicted phases of these elements, in the same method. Most of those were relaxed by a learned potential and then loosely by DFT, which in a few left the potential's cell as it was.", "In our tests the cohesive energies of 22 transition metals missed by 0.4 eV per atom on average, and a compound carries its elements' errors in proportion.", "The states at the Fermi level are averaged over about 0.1 eV.", "A label such as Al1 counts that element's sites, in the structure's order.", "The formation energy is relative to ω-Ti (lower in r²SCAN than its usual form), α-Ga and fcc Al."], "structure": {"cell": {"a": 6.283, "c": 4.02}, "sites": [["Ti", "4j", 0.1965, 0.3759, 0], ["Ga", "1a", 0, 0, 0], ["Al", "1d", 0.5, 0.5, 0.5], ["Al", "4k", 0.1023, 0.6874, 0.5]], "relaxed_in": "r²SCAN", "before_relaxation": {"source": "a calculated one from the Open Quantum Materials Database", "space_group": "P4/m", "cell": {"a": 6.298, "c": 4.035}, "sites": [["Ti", "4j", 0.1971, 0.3772, 0], ["Ga", "1a", 0, 0, 0], ["Al", "1d", 0.5, 0.5, 0.5], ["Al", "4k", 0.1026, 0.6873, 0.5]]}}, "values": {"formation_energy_eV_per_atom": -0.469, "energy_above_hull_meV_per_atom": 11, "cohesive_energy_eV_per_atom": 4.42, "band_gap_eV": 0.0, "states_at_fermi_level_per_eV_per_atom": 0.56, "unenhanced_sommerfeld_coefficient_mJ_per_K2_per_mol_of_atoms": 1.32, "density_g_per_cm3": 4.14, "volume_Å3_per_atom": 15.87, "magnetic_order": "none", "dimensions_of_bonding": 3, "is_polar": false, "nearest_neighbours_Å": {"Ti–Ga": 2.66, "Al–Al": 2.68}, "neighbours": {"Ti": "1 Ga at 2.66 Å, 8 Al at 2.74 to 2.88 Å and 3 Ti (2 at 2.91 and 1 at 2.92 Å) [cuboctahedron]", "Ga": "4 Ti at 2.66 Å and 8 Al at 2.88 Å [cuboctahedron]", "Al1": "4 Al at 2.76 Å and 8 Ti at 2.88 Å [cuboctahedron]", "Al2": "4 Al (1 at 2.68, 1 at 2.76 and 2 at 2.92 Å), 6 Ti (2 at 2.74, 2 at 2.78 and 2 at 2.87 Å) and 2 Ga at 2.88 Å [cuboctahedron]"}, "lowest_mixture_of_other_formulas": [{"formula": "TiAl2", "space_group": "I4_1/amd", "share_of_atoms": 0.75, "formation_energy_eV_per_atom": -0.471, "structure_is_from": "the Materials Project"}, {"formula": "Ti5Ga3", "space_group": "I4/mcm", "share_of_atoms": 0.2, "formation_energy_eV_per_atom": -0.507, "structure_is_from": "the Materials Project"}, {"formula": "TiGa", "space_group": "P4/mmm", "share_of_atoms": 0.05, "formation_energy_eV_per_atom": -0.527, "structure_is_from": "the Materials Project"}], "energy_above_that_mixture_meV_per_atom": 11}, "notes_on_the_results": {"notes": ["Another structure of this formula, one from OQMD in space group P4/m too, is level with the crystal, and has nearly the same volume.", "No lower state came from starting with parallel or opposed spins."]}, "run_times": {"relaxation_and_ground_state": ["The learned potential PET-MAD, first guess at the structure, which DFT may not use (10 atoms): 11 s on 4 vCPUs (Intel Xeon).", "r²SCAN single point, 6 runs (10 atoms): from 7 s (192 k-points, light settings) to 14 s (192 k-points, spin-polarised, light settings) on 4 vCPUs, summing to 64 s.", "r²SCAN single point, 5 runs (spin-polarised, light settings): from 4 s (20 atoms, 96 k-points) to 7 s (10 atoms, 192 k-points) on 16 vCPUs (AMD EPYC), summing to 29 s.", "r²SCAN relaxation (10 atoms, 250 k-points, 6 steps): 7 s on 16 vCPUs (AMD EPYC).", "r²SCAN single point with band energies (10 atoms, 300 k-points, bands at 188 k-points): 8 s on 16 vCPUs (Intel Xeon).", "Together these used 17 vCPU-minutes."]}}